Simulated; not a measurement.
{"material": "amorphous In₆₈Ga₃₂ oxide", "family": "amorphous oxide semiconductors", "design": {"base": "In", "second": "Ga", "second_percent": 32, "third": null, "third_percent": 0, "fourth": null, "fourth_percent": 0}, "nominal_atomic_percent": {"Ga": 12.8, "In": 27.2, "O": 60.0}, "method": "One cell of this glass, which learned potentials quenched from the melt and DFT then relaxed. One cell's values scatter about the glass's. Springs kept the hot anions from pairing. So fast a quench leaves more disorder than a real glass has, and the composition may really crystallise or unmix. VASP then calculated the cells in r²SCAN+rVV10 at one k-point, without spin. A cell counts as relaxed if no force is over 0.15 eV/Å. A learned potential proposes how the ions follow a strain or a field, and directions in which it slides are pinned. That can leave one cell's modulus a fifth too high. The moduli are Voigt's averages, an upper bound. Neighbours are counted within 1.32 times the cation's usual distance to its three nearest anions, and their means are over the cations. The mean bond length averages each kind of bond's median. The formation energy is from the elements' crystals and molecules, whose runs had their own cutoff and k-meshes, with no correction. The electrons' responses are plain r²SCAN's. ε∞ is from our DFT code, by perturbation theory on a 3×3×3 mesh, with the cells as VASP had relaxed them. The ions' part of κ is VASP's, with Born charges from a finite field at one k-point. The spectrum is VASP's, of independent electrons on a 3×3×3 mesh, with the empty bands raised by HSE06's shift. Tauc's line is fitted where α is 30,000 to 200,000 per cm, and no gap is given where it ends well below the cells' lowest transitions. The index is at 633 nm, from our DFT code's ε∞, with that spectrum's dispersion.", "check_against_measurements": {"summary": "Against measurements on dense films and bulk glasses of oxides and oxynitrides, this method's mean error, and its root-mean-square error in a change, were: density 1% low and 5% (45 cases); Young's modulus 18% low and 21% (29 cases); index 1% high and 3% (34 cases); dielectric constant κ 3% low and 37% (76 cases); Tauc gap 13% low and 23% (31 cases, and 1 with no value). Over amorphous materials of all sorts, they were 1% high and 2% for 50 bond lengths, and 1% high and 13% for 53 coordination numbers. No formation energy or thermal conductivity was compared. Those cases had ε∞ from VASP's finite field at one k-point, so the index and κ with our DFT code's ε∞ haven't been compared with measurements.", "properties": {"density": {"bar": "met", "least_change_taken_as_resolved": "12%"}, "Young's modulus": {"bar": "missed, with an error in a change of 21% (23% among films), against a bar of 11% and 64% for predicting no change", "least_change_taken_as_resolved": "26%"}, "refractive index": {"bar": "missed, with an error in a change of 4.1% among films, against a bar of 3.5% and 19% for predicting no change", "least_change_taken_as_resolved": "7%"}, "dielectric constant κ": {"bar": "missed, with an error in a change of 37% (45% among films), against a bar of 15% and 90% for predicting no change", "least_change_taken_as_resolved": "57%"}, "mean bond length": {"bar": "missed, with an error in a change of 2.7% among films, against a bar of 2% and 22% for predicting no change", "least_change_taken_as_resolved": "4%"}, "mean coordination number": {"bar": "missed, with an error in a change of 13% (15% among films), against a bar of 10% and 69% for predicting no change", "least_change_taken_as_resolved": "17%"}}}, "atoms_in_the_cell": {"Ga": 12, "In": 28, "O": 60}, "density_g_per_cm3": 6.471, "youngs_modulus_gpa": 107.872, "mean_coordination": 5.225, "mean_bond_length_angstrom": 2.082, "formation_energy_ev_per_atom": -1.853, "static_dielectric_constant": 18.841, "refractive_index": 2.141, "bulk_modulus_gpa": 120.237, "shear_modulus_gpa": 39.939, "electronic_dielectric_constant": 4.318, "hse06_gap_between_levels_at_gamma_ev": 2.352, "failures": [], "structure_from_the_learned_potential": {"cubic_cell_side_angstrom": 10.9, "positions_angstrom": {"Ga": [[6.081, 1.515, 8.805], [6.564, 0.641, 4.587], [5.129, 2.82, 6.414], [2.779, 10.179, 1.241], [3.987, 7.635, 2.829], [10.647, 4.144, 9.1], [4.337, 1.788, 0.382], [0.294, 1.346, 2.209], [1.713, 8.54, 9.564], [1.213, 0.658, 10.036], [1.559, 3.324, 0.26], [10.299, 5.458, 6.23]], "In": [[1.027, 2.239, 6.793], [1.972, 6.319, 0.9], [7.964, 2.557, 2.617], [3.456, 2.038, 3.772], [10.004, 9.658, 0.878], [3.371, 4.269, 8.751], [6.392, 5.728, 6.84], [5.023, 4.562, 1.997], [5.243, 8.575, 5.626], [6.878, 9.526, 9.182], [3.257, 5.427, 5.307], [0.022, 7.616, 3.746], [10.294, 10.318, 7.828], [6.215, 10.079, 1.524], [9.501, 10.873, 4.268], [7.944, 5.561, 4.035], [9.543, 5.202, 1.221], [8.229, 8.333, 6.07], [9.784, 7.306, 9.269], [8.654, 2.789, 6.633], [7.063, 4.394, 10.026], [2.06, 10.463, 4.589], [3.423, 0.017, 7.529], [9.083, 1.732, 10.405], [4.472, 7.292, 8.926], [0.579, 4.206, 3.741], [1.861, 7.648, 6.701], [7.021, 7.264, 0.853]], "O": [[6.891, 9.857, 5.213], [0.446, 8.409, 8.144], [7.905, 9.277, 0.515], [1.35, 3.739, 8.203], [1.116, 6.028, 5.431], [0.256, 4.908, 10.788], [4.545, 10.874, 0.666], [6.699, 2.441, 7.314], [3.24, 6.027, 7.4], [2.375, 10.053, 10.28], [8.262, 3.418, 0.643], [5.086, 4.517, 5.744], [5.167, 1.726, 4.956], [3.862, 10.049, 5.667], [10.621, 3.682, 5.713], [9.528, 6.811, 5.135], [0.192, 2.355, 10.234], [6.749, 0.723, 2.741], [10.264, 10.766, 9.907], [3.998, 2.448, 7.808], [3.053, 0.187, 2.909], [9.399, 1.123, 1.723], [8.884, 3.432, 8.886], [5.556, 5.198, 8.687], [6.648, 4.105, 3.241], [10.037, 1.37, 7.12], [5.977, 7.823, 7.471], [3.851, 7.341, 4.679], [0.392, 0.944, 4.001], [5.733, 8.244, 10.302], [5.614, 2.618, 10.216], [10.325, 5.721, 8.037], [5.666, 8.259, 2.393], [5.332, 10.804, 8.334], [2.697, 7.069, 10.045], [1.111, 2.978, 2.045], [8.436, 6.169, 10.392], [2.485, 1.323, 5.689], [9.726, 9.705, 5.912], [3.518, 5.893, 2.413], [2.631, 1.839, 10.614], [2.956, 4.497, 10.832], [0.144, 8.022, 10.821], [2.518, 3.785, 4.351], [7.545, 0.624, 9.558], [0.935, 0.006, 1.164], [4.344, 2.663, 1.992], [1.231, 8.699, 5.015], [8.208, 1.605, 4.726], [5.957, 5.517, 0.513], [6.817, 7.022, 5.164], [8.442, 6.63, 2.291], [9.934, 9.279, 2.946], [9.455, 4.114, 3.129], [1.45, 0.475, 8.118], [3.084, 8.752, 8.011], [8.185, 4.793, 6.144], [0.511, 6.029, 2.455], [2.596, 8.435, 1.926], [8.581, 8.735, 8.197]]}}, "structure_relaxed_by_dft": {"cubic_cell_side_angstrom": 10.875, "positions_angstrom": {"Ga": [[6.057, 1.514, 8.782], [6.547, 0.647, 4.575], [5.113, 2.818, 6.4], [2.775, 10.15, 1.232], [3.973, 7.619, 2.833], [10.623, 4.133, 9.078], [4.331, 1.781, 0.381], [0.298, 1.343, 2.21], [1.712, 8.518, 9.537], [1.208, 0.657, 10.009], [1.558, 3.324, 0.261], [10.268, 5.446, 6.215]], "In": [[1.02, 2.23, 6.772], [1.963, 6.311, 0.898], [7.941, 2.562, 2.611], [3.442, 2.029, 3.762], [9.982, 9.638, 0.871], [3.366, 4.258, 8.741], [6.382, 5.722, 6.831], [4.995, 4.551, 1.982], [5.243, 8.562, 5.612], [6.852, 9.492, 9.148], [3.254, 5.412, 5.277], [0.017, 7.6, 3.722], [10.267, 10.292, 7.804], [6.215, 10.059, 1.509], [9.458, 10.85, 4.241], [7.915, 5.553, 4.028], [9.527, 5.19, 1.225], [8.222, 8.312, 6.051], [9.767, 7.294, 9.257], [8.634, 2.783, 6.603], [7.054, 4.388, 10.0], [2.05, 10.43, 4.582], [3.412, 0.006, 7.505], [9.055, 1.723, 10.377], [4.465, 7.265, 8.908], [0.577, 4.199, 3.743], [1.863, 7.619, 6.68], [7.005, 7.246, 0.856]], "O": [[6.897, 9.841, 5.2], [0.444, 8.383, 8.116], [7.897, 9.243, 0.507], [1.356, 3.718, 8.192], [1.109, 5.999, 5.401], [0.265, 4.909, 10.764], [4.542, 10.838, 0.654], [6.691, 2.434, 7.292], [3.227, 6.0, 7.376], [2.389, 10.034, 10.24], [8.252, 3.413, 0.644], [5.082, 4.517, 5.729], [5.15, 1.73, 4.937], [3.87, 10.033, 5.632], [10.588, 3.661, 5.708], [9.502, 6.801, 5.113], [0.18, 2.351, 10.222], [6.732, 0.732, 2.724], [10.235, 10.734, 9.882], [3.998, 2.435, 7.811], [3.036, 0.181, 2.898], [9.371, 1.105, 1.733], [8.85, 3.43, 8.865], [5.537, 5.188, 8.67], [6.622, 4.106, 3.226], [9.999, 1.369, 7.131], [5.979, 7.821, 7.47], [3.835, 7.331, 4.687], [0.387, 0.945, 4.009], [5.707, 8.226, 10.292], [5.611, 2.629, 10.199], [10.305, 5.716, 8.023], [5.656, 8.249, 2.406], [5.325, 10.77, 8.293], [2.695, 7.041, 10.017], [1.117, 2.976, 2.049], [8.415, 6.155, 10.367], [2.485, 1.311, 5.687], [9.712, 9.691, 5.886], [3.491, 5.874, 2.43], [2.631, 1.843, 10.567], [2.968, 4.498, 10.822], [0.162, 7.998, 10.81], [2.504, 3.759, 4.366], [7.511, 0.612, 9.559], [0.935, 0.006, 1.151], [4.325, 2.651, 1.993], [1.234, 8.662, 4.999], [8.189, 1.622, 4.714], [5.94, 5.506, 0.508], [6.786, 7.015, 5.145], [8.425, 6.622, 2.291], [9.903, 9.258, 2.933], [9.427, 4.105, 3.135], [1.435, 0.461, 8.089], [3.091, 8.729, 7.978], [8.169, 4.795, 6.145], [0.505, 6.007, 2.446], [2.571, 8.403, 1.919], [8.565, 8.713, 8.175]]}}, "run_times": ["melt and quench on the learned potential PET-MAD-S 1.6, 6 runs (100 atoms): 5,705 to 9,880 s each on 4 vCPUs (AMD EPYC, Intel Xeon).", "r²SCAN response to a field in our DFT code, 4 runs (100 atoms): 27 to 30 s each on one H100."]}